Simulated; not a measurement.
{"property": "formation energy and charge levels of a defect in a 2D semiconductor or insulator", "host": "monolayer MoSSe (Janus 2H)", "formula": "MoSSe", "defect": "Mo on a site of Se", "symbol": "Mo_Se", "series": ["Atoms on a site of Se, in monolayer MoSSe, with what is put in changing", "Monolayers with Mo on the site of an anion, with the host changing"], "method": "Plane-wave PAW DFT in our DFT code, on a free-standing monolayer that repeats only in its plane, with no symmetry and no vibrations. r²SCAN+rVV10 made 105 rough relaxations in a cell of 48 sites at one k-point, from different sites, remade bonds, random moves and net spins, and from the lowest neutral shapes among 120 relaxations in the learned potential PET-MAD and in another. r²SCAN+rVV10 relaxed the lowest few at each charge in the main cell of 108 sites at Γ, and HSE06, which has no dispersion here, relaxed the lowest few of those, and each charge's shape at the next. r²SCAN+rVV10 also tried HSE06's lowest. rev-vdW-DF2 relaxed only r²SCAN+rVV10's lowest, or failing that HSE06's. Each of these three functionals has its own lattice, which is held. Forces were brought under 0.025 eV/Å. The charges from −2 to +2 were tried. The screened hybrid is a single point on HSE06's structure. It is r²SCAN with a share of exact exchange that follows the sheet's calculated screening, from 6% at short range to 100% at long range. Spin–orbit coupling is only in the values that name it, which are single points with any moment along the normal. Each listed charge's lowest state in the main cell was tested by our DFT code's search for lower electronic states. A charged cell is corrected to a lone defect by our own form of the dielectric-slab correction (after Komsa and others, Phys. Rev. X 4, 031044), with r²SCAN+rVV10's static polarisabilities and the far atoms' potentials. The large cell has 243 sites.", "lab_check_and_known_error": "This kind missed its lab check for levels, sites and ionisation energies, and passed it for the type of doping. The levels were measured by tunnelling in Mo and W dichalcogenides on substrates, while these sheets are free, and are themselves uncertain by 0.1 to 0.35 eV. With spin–orbit shifts added, HSE06's one-electron levels missed 21 measured depths by 0.30 eV on average (14% of the gap, against a mark of 10%), mostly by being shallower, and ordered 87% of clearly different pairs rightly. Its charge transition levels missed 12 by 0.29 eV (15%), the screened hybrid's by 0.27 (14%), and both ordered only 55% rightly. HSE06 had the measured type of doping in 24 of 26 cases, and the site, shape or spin in 10 of 14, some of them measured on thicker crystals, and two hosts' ionisation energies missed by 3% on average. Before doubtful measurements were set aside those were 25 of 29, 10 of 15 and, for three hosts, 6%. No formation energy was checked against a measurement. In r²SCAN+rVV10, and mostly in Mo and W dichalcogenides, a cell about twice as large moved formation energies and levels by 0.02 eV on average (under 1% of the mean energy or gap), though a shallow carrier's can move by 0.2. In that functional VASP repeated 49 formation energies to 0.02 eV on average (0.7% of their mean size), and 99 levels to under 0.01 eV (0.3% of the gap). In 59 cases from across this kind, a search with three times the starts found an HSE06 state that was over 0.1 eV lower (4% of a typical gap) at 10 of 195 charges, by up to 0.85 eV, though at none in a Mo or W dichalcogenide.", "definitions": "A defect counts as named while its guests stay near their sites and no other atom leaves its own by most of a bond. Other defects of the same atoms, such as swaps, weren't searched in full. Charge transition levels are thermodynamic, between the lowest shapes and spins found at each charge, and include the weakly screened energy of charging a sheet in vacuum. Of the band gaps, only the screened hybrid's and G₀W₀'s have that energy too, so a level just beyond another method's edge (a negative depth) can be inside a free sheet's gap. The screened hybrid's depths can be a few tenths of an eV too large, as its gap is mostly wider than G₀W₀'s and lacks spin–orbit coupling. A substrate or a dielectric would narrow the gap, and make donors and acceptors shallower. A carrier spreads over the cell if its mean weight on the outer half of the atoms is over 60% of that on all. A charge that is only such a carrier isn't counted, and a method that doesn't hold a charge has no value for its levels. A defect that is positive at mid-gap acts as a donor, and one that is negative as an acceptor, while a neutral one may still be a deep trap. There two charges are given where a level lies within 0.1 eV, and a neutral defect's spread carrier counts as given up. The screening length is 2π times the in-plane polarisability. One-electron levels are Kohn–Sham eigenvalues above that method's valence band, aligned by the far atoms with no charge correction. They're among the ten bands on either side of the last filled one, less those that spread over the cell. Without spin or spin–orbit coupling each holds two electrons. HSE06's solid reservoirs have r²SCAN+rVV10's cells, which are scaled to its own minimum unless they hold layers, chains or molecules. In a limit that is rich in one of the host's elements, the monolayer sets the other's, and no further compound is considered. A method in which the monolayer is unstable against its elements has no such limits. Heights count from the bent sheet, and nearest atoms are in Å from the defect's middle, with z along the normal. Moments are Hirshfeld's. A small v is a vacancy.", "notes": ["In HSE06 the level to the charge +2 lies well inside the valence band, and isn't listed.", "At the charge -2, HSE06 didn't hold a further electron at the defect."], "host_values": {"vacuum": "Energies count from the mean of the two faces' vacuum levels. In HSE06 that of the S face, at positive z, lies 0.78 eV above the Se face's.", "lattice_constants_Å": {"HSE06": [3.215], "r²SCAN+rVV10": [3.237], "rev-vdW-DF2": [3.236]}, "bonds_in_HSE06_Å": {"Mo–S": [2.4], "Mo–Se": [2.5]}, "band_gap_eV": {"HSE06": 2.1, "screened hybrid": 2.59, "r²SCAN+rVV10": 1.67, "rev-vdW-DF2": 1.61, "r²SCAN+rVV10 with spin–orbit coupling": 1.6, "G₀W₀ from r²SCAN, on HSE06's structure": 2.33}, "valence_band_from_the_vacuum_eV": {"HSE06": -6.07, "screened hybrid": -6.33, "r²SCAN+rVV10": -5.88, "rev-vdW-DF2": -5.86, "r²SCAN+rVV10 with spin–orbit coupling": -5.82}, "static_screening_length_in_r²SCAN+rVV10_Å": 46.3, "formation_energy_eV_per_formula_unit": {"HSE06": -2.58, "r²SCAN+rVV10": -2.38, "rev-vdW-DF2": -2.23}}, "formation_energy_when_neutral_eV": {"from bcc Mo and solid Se (P3_121)": {"HSE06": 4.68, "r²SCAN+rVV10": 4.87, "rev-vdW-DF2": 4.89, "r²SCAN+rVV10 in the large cell": 4.86}}, "charge_with_the_Fermi_level_at_mid_gap": {"HSE06": "0", "screened hybrid": "0", "r²SCAN+rVV10": "0", "rev-vdW-DF2": "0"}, "charges_stable_within_the_gap": {"HSE06": [1, 0, -1], "screened hybrid": [1, 0, -1]}, "charge_transition_levels": [{"transition": "(+1/0)", "from_the_vacuum_eV": {"HSE06": -5.57, "screened hybrid": -5.51, "r²SCAN+rVV10": -5.5, "rev-vdW-DF2": -5.44, "r²SCAN+rVV10 with spin–orbit coupling": -5.5, "r²SCAN+rVV10 in the large cell": -5.51}, "above_the_valence_band_eV": {"HSE06": 0.5, "screened hybrid": 0.83, "r²SCAN+rVV10": 0.38, "rev-vdW-DF2": 0.42, "r²SCAN+rVV10 with spin–orbit coupling": 0.32, "r²SCAN+rVV10 in the large cell": 0.37}, "below_the_conduction_band_eV": {"HSE06": 1.6, "screened hybrid": 1.77, "r²SCAN+rVV10": 1.29, "rev-vdW-DF2": 1.2, "r²SCAN+rVV10 with spin–orbit coupling": 1.28, "r²SCAN+rVV10 in the large cell": 1.3}}, {"transition": "(0/-1)", "from_the_vacuum_eV": {"HSE06": -4.56, "screened hybrid": -4.55, "r²SCAN+rVV10": -4.55, "rev-vdW-DF2": -4.44, "r²SCAN+rVV10 with spin–orbit coupling": -4.54, "r²SCAN+rVV10 in the large cell": -4.55}, "above_the_valence_band_eV": {"HSE06": 1.5, "screened hybrid": 1.79, "r²SCAN+rVV10": 1.33, "rev-vdW-DF2": 1.42, "r²SCAN+rVV10 with spin–orbit coupling": 1.27, "r²SCAN+rVV10 in the large cell": 1.33}, "below_the_conduction_band_eV": {"HSE06": 0.6, "screened hybrid": 0.81, "r²SCAN+rVV10": 0.34, "rev-vdW-DF2": 0.19, "r²SCAN+rVV10 with spin–orbit coupling": 0.33, "r²SCAN+rVV10 in the large cell": 0.34}}], "agreement_of_the_methods": "HSE06, r²SCAN+rVV10 and rev-vdW-DF2 agree on the sign of the formation energy from the elements, and span 0.21 eV, or 4% of the largest. HSE06, screened hybrid, r²SCAN+rVV10 and rev-vdW-DF2 agree on its charge at mid-gap. From the vacuum, the 4 functionals' (+1/0) levels span 0.13 eV, or 6% of HSE06's gap. From the vacuum, the 4 functionals' (0/-1) levels span 0.12 eV, or 6% of HSE06's gap.", "states": [{"charge": 1, "method": "HSE06", "net_spin_μB": 1, "structure": "One Mo lies 0.11 Å outwards and 0.49 Å sideways from a site of Se, with 3 Mo at 2.53 (×2) and 2.85 Å and 4 Se at 2.68 (×2) and 3.10 (×2) Å.", "largest_moments_μB": ["Mo 1.06", "Mo -0.11", "Mo -0.11", "Mo 0.09", "Mo -0.05"], "Bader_charges_e": ["Mo +0.57"], "one_electron_levels_in_the_gap_eV": {"HSE06": ["1.41: up, empty, 77% on Mo, 14% on Se, 9% on S", "1.58: up, empty, 81% on Mo, 12% on Se, 7% on S", "1.86: up, empty, 73% on Mo, 17% on Se, 10% on S", "2.02: up, empty, 74% on Mo, 17% on Se, 9% on S", "1.65: down, empty, 76% on Mo, 14% on Se, 11% on S", "1.89: down, empty, 71% on Mo, 19% on Se, 10% on S", "2.00: down, empty, 80% on Mo, 11% on Se, 9% on S", "2.09 (×2): down, empty, 74% on Mo, 17% on Se, 8% on S"], "r²SCAN+rVV10 with spin–orbit coupling": ["0.03: filled", "0.86: empty", "0.97: empty", "1.04: empty", "1.38 (×2): empty", "1.42: empty", "1.53 (×2): empty", "1.59: empty"]}, "charge_correction_eV": 0.77, "nearest_atoms": ["Mo 0.00 0.00 -1.60", "Mo 1.92 1.11 0.20", "Mo -1.17 1.13 0.34", "Mo 0.39 -1.57 0.34", "Se -2.67 0.21 -1.53", "Se -1.16 -2.42 -1.53", "Se 1.97 -2.40 -1.48", "Se -1.10 2.91 -1.48", "Se 1.98 2.94 -1.53", "Se 3.53 0.25 -1.53", "S 0.42 0.24 1.87", "Mo -2.80 -1.61 0.19"]}, {"charge": 0, "method": "HSE06", "net_spin_μB": 2, "structure": "One Mo lies 0.19 Å outwards and 0.13 Å sideways from a site of Se, with 3 Mo at 2.60, 2.64 and 2.73 Å and 6 Se at 3.00, 3.03, 3.05, 3.11, 3.22 and 3.24 Å.", "largest_moments_μB": ["Mo 2.15", "Mo -0.26", "Mo -0.25", "Mo -0.20", "Mo 0.11", "Mo 0.10", "Mo 0.09"], "Bader_charges_e": ["Mo +0.52"], "one_electron_levels_in_the_gap_eV": {"HSE06": ["0.24 (×2): up, filled, 76% on Mo, 12% on Se, 11% on S", "1.67: up, empty, 81% on Mo, 12% on Se, 7% on S"], "r²SCAN+rVV10 with spin–orbit coupling": ["0.40: filled", "0.49: filled", "1.05: empty"]}, "nearest_atoms": ["Mo 0.00 0.00 -1.69", "Mo 1.65 0.99 0.25", "Mo -1.48 0.97 0.27", "Mo 0.07 -1.70 0.28", "Se -1.50 -2.59 -1.50", "Se 1.64 -2.54 -1.52", "Se -3.04 0.07 -1.50", "Se -1.43 2.75 -1.53", "Se 1.65 2.79 -1.51", "Se 3.21 0.10 -1.51", "S 0.09 0.10 1.83"]}, {"charge": -1, "method": "HSE06", "net_spin_μB": 3, "structure": "One Mo lies 0.28 Å outwards from a site of Se, with 3 Mo at 2.75 Å and 6 Se at 3.12 Å.", "largest_moments_μB": ["Mo 3.12", "Mo -0.29", "Mo -0.29", "Mo -0.29", "Mo 0.12", "Mo 0.12", "Mo 0.12"], "Bader_charges_e": ["Mo +0.47"], "one_electron_levels_in_the_gap_eV": {"HSE06": ["0.16 (×2): up, filled, 77% on Mo, 12% on S, 11% on Se", "0.48 (×2): up, filled, 80% on Mo, 12% on Se, 8% on S", "0.77: up, filled, 80% on Mo, 11% on S, 9% on Se", "0.02: down, filled, 56% on Mo, 37% on S, 7% on Se", "0.32 (×2): down, filled, 74% on Mo, 15% on S, 11% on Se"], "r²SCAN+rVV10 with spin–orbit coupling": ["0.02 (×2): filled", "0.16: filled", "0.25: filled", "0.29: filled", "0.64: filled", "0.74: filled", "0.88: filled"]}, "charge_correction_eV": 0.7, "nearest_atoms": ["Mo 0.00 0.00 -1.79", "Mo 0.00 -1.84 0.25", "Mo -1.59 0.92 0.25", "Mo 1.59 0.92 0.25", "Se -1.55 2.69 -1.51", "Se -3.11 -0.01 -1.51", "Se 1.56 -2.69 -1.51", "Se 3.11 -0.01 -1.51", "Se 1.55 2.69 -1.51", "Se -1.56 -2.69 -1.51", "S 0.00 0.00 1.77"]}], "lowest_neutral_shapes_of_the_search": [{"method": "r²SCAN+rVV10, roughly, in the small cell", "above_the_lowest_eV": 0.0, "net_spin_μB": 2, "structure": "One Mo lies 0.16 Å outwards and 0.18 Å sideways from a site of Se, with 3 Mo at 2.59, 2.61 and 2.75 Å and 4 Se at 2.98, 3.01, 3.08 and 3.13 Å."}, {"method": "r²SCAN+rVV10, roughly, in the small cell", "above_the_lowest_eV": 0.53, "net_spin_μB": 0, "structure": "One Mo lies 0.14 Å inwards and 1.01 Å sideways from a site of Se, with 4 Mo at 2.29, 2.60, 3.16 and 3.22 Å and 3 Se at 2.53, 2.66 and 2.68 Å. Of the host's atoms, these have drawn apart: Mo–Se from 2.52 to 3.34 Å."}, {"method": "r²SCAN+rVV10, roughly, in the small cell", "above_the_lowest_eV": 0.54, "net_spin_μB": 0, "structure": "One Mo lies 0.58 Å inwards and 0.72 Å sideways from a site of Se, with 4 Mo at 2.41 (×2), 2.80 and 3.22 Å, 1 S at 2.42 Å and 2 Se at 2.66 Å."}, {"method": "r²SCAN+rVV10, roughly, in the small cell", "above_the_lowest_eV": 1.02, "net_spin_μB": 2, "structure": "One Mo lies 0.34 Å inwards from a site of Se, with 3 Mo at 2.55 and 2.58 (×2) Å, 1 S at 2.57 Å and 6 Se at 3.20 (×2), 3.21, 3.25 (×2) and 3.26 Å."}], "run_times": ["r²SCAN+rVV10 single point in our DFT code (48 atoms): 18 s on 4 vCPUs (AMD EPYC).", "r²SCAN+rVV10 rough relaxations of the search, up to eight in turn, in our DFT code, 24 runs (48 atoms): 76 to 2,550 s each on 4 vCPUs (AMD EPYC, Intel Xeon).", "relaxations with a learned potential, and not DFT (48 atoms): 9 s on one shared H100.", "relaxations with the learned potential PET-MAD, and not DFT (48 atoms): 123 s on 16 vCPUs (AMD EPYC).", "r²SCAN+rVV10 single point in our DFT code, 6 runs (108 atoms): 31 to 232 s each on 16 vCPUs (AMD EPYC, Intel Xeon).", "r²SCAN+rVV10 relaxation in our DFT code, 14 runs (108 atoms): 46 to 349 s each on 16 vCPUs (AMD EPYC, Intel Xeon).", "HSE06 single point in our DFT code (108 atoms): 18 s on one H200.", "HSE06 relaxation in our DFT code, 9 runs (108 atoms): 11 to 20 s each on one H200.", "HSE06 search for a lower electronic state in our DFT code, 4 runs (108 atoms): 33 to 45 s each on one H200.", "r²SCAN+rVV10 search for a lower electronic state in our DFT code, 4 runs (108 atoms): 174 to 494 s each on 16 vCPUs (AMD EPYC, Intel Xeon).", "screened hybrid single point in our DFT code (108 atoms): 24 s on one H200.", "screened hybrid single point with a search for a lower electronic state in our DFT code, 4 runs (108 atoms): 35 to 110 s each on one H200.", "rev-vdW-DF2 single point in our DFT code (108 atoms): 30 s on 16 vCPUs (AMD EPYC).", "rev-vdW-DF2 relaxation with a search for a lower electronic state in our DFT code, 4 runs (108 atoms): 57 to 314 s each on 16 vCPUs (AMD EPYC, Intel Xeon).", "r²SCAN+rVV10 spin–orbit single point in our DFT code (108 atoms): 14 s on one H200.", "r²SCAN+rVV10 spin–orbit single point with a search for a lower electronic state in our DFT code, 4 runs (108 atoms): 16 to 50 s each on one H200.", "r²SCAN+rVV10 single point in our DFT code (243 atoms): 13 s on one H200.", "r²SCAN+rVV10 relaxation in our DFT code, 4 runs (243 atoms): 17 to 29 s each on one H200."]}